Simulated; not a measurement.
{"formula": "Nb3AsP6O24", "space_group": "R3", "property": "electric field gradients and quadrupole couplings", "method": {"name": "r²SCAN", "program": "dft", "known_error": "In our tests on 74 crystals, 83 quadrupole couplings of various elements lay typically 10% from the measured ones, and within 25% four times in five, though small ones can be far off."}, "notes": ["The gradients are for atoms at rest. Vzz is the tensor's principal value of largest size. A coupling is the size of eQVzz/h, for the isotope's tabulated quadrupole moment Q (Stone, IAEA, INDC(NDS)-0833, 2021). A site's number counts its element's sites in the structure's order.", "The remaining notes are on the crystal's structure and ground state.", "The gap in r²SCAN is typically 20 to 30% too narrow, by our tests."], "structure": {"cell": {"a": 8.66, "c": 22.363}, "sites": [["Nb", "3a", 0, 0, 0], ["Nb", "3a", 0, 0, 0.2161], ["Nb", "3a", 0, 0, 0.4956], ["As", "3a", 0, 0, 0.7098], ["P", "9b", 0.0089, 0.7293, 0.1059], ["P", "9b", 0.0543, 0.3866, 0.2735], ["O", "9b", 0.0207, 0.1952, 0.5493], ["O", "9b", 0.02, 0.8307, 0.1639], ["O", "9b", 0.069, 0.8625, 0.053], ["O", "9b", 0.0799, 0.8396, 0.7645], ["O", "9b", 0.1456, 0.4718, 0.9299], ["O", "9b", 0.1565, 0.6788, 0.113], ["O", "9b", 0.1797, 0.4495, 0.6199], ["O", "9b", 0.1858, 0.4516, 0.3247]], "relaxed_in": "r²SCAN", "starting_structure": "a guess, made by putting other elements into another crystal's structure, and relaxing or resizing it with learned potentials"}, "values": {"sites": {"Nb1": {"Vzz_1e21_V_per_m2": 2.49, "asymmetry": 0.0, "isotope": "93Nb", "quadrupole_coupling_size_MHz": 19.3, "highest_NQR_line_MHz": 3.21}, "Nb2": {"Vzz_1e21_V_per_m2": 2.09, "asymmetry": 0.0, "isotope": "93Nb", "quadrupole_coupling_size_MHz": 16.1, "highest_NQR_line_MHz": 2.69}, "Nb3": {"Vzz_1e21_V_per_m2": 0.123, "asymmetry": 0.0, "isotope": "93Nb", "quadrupole_coupling_size_MHz": 0.948, "highest_NQR_line_MHz": 0.158}, "As": {"Vzz_1e21_V_per_m2": -3.84, "asymmetry": 0.0, "Vzz_axis": "along c", "isotope": "75As", "quadrupole_coupling_size_MHz": 28.9, "highest_NQR_line_MHz": 14.4}, "P1": {"Vzz_1e21_V_per_m2": -4.04, "asymmetry": 0.21}, "P2": {"Vzz_1e21_V_per_m2": -1.8, "asymmetry": 0.52}, "O1": {"Vzz_1e21_V_per_m2": 9.86, "asymmetry": 0.07, "isotope": "17O", "quadrupole_coupling_size_MHz": 6.1, "highest_NQR_line_MHz": 1.83}, "O2": {"Vzz_1e21_V_per_m2": 9.6, "asymmetry": 0.14, "isotope": "17O", "quadrupole_coupling_size_MHz": 5.94, "highest_NQR_line_MHz": 1.78}, "O3": {"Vzz_1e21_V_per_m2": 9.54, "asymmetry": 0.13, "isotope": "17O", "quadrupole_coupling_size_MHz": 5.91, "highest_NQR_line_MHz": 1.77}, "O4": {"Vzz_1e21_V_per_m2": 9.16, "asymmetry": 0.22, "isotope": "17O", "quadrupole_coupling_size_MHz": 5.67, "highest_NQR_line_MHz": 1.69}, "O5": {"Vzz_1e21_V_per_m2": 9.4, "asymmetry": 0.03, "isotope": "17O", "quadrupole_coupling_size_MHz": 5.82, "highest_NQR_line_MHz": 1.75}, "O6": {"Vzz_1e21_V_per_m2": 9.15, "asymmetry": 0.07, "isotope": "17O", "quadrupole_coupling_size_MHz": 5.66, "highest_NQR_line_MHz": 1.7}, "O7": {"Vzz_1e21_V_per_m2": 9.6, "asymmetry": 0.04, "isotope": "17O", "quadrupole_coupling_size_MHz": 5.94, "highest_NQR_line_MHz": 1.78}, "O8": {"Vzz_1e21_V_per_m2": 11.2, "asymmetry": 0.25, "isotope": "17O", "quadrupole_coupling_size_MHz": 6.94, "highest_NQR_line_MHz": 2.06}}}, "ground_state": {"method": "r²SCAN", "program": "dft", "energy_above_hull_meV_per_atom": 0, "magnetic_order": "none"}, "notes_on_the_results": {"notes": ["By Löwdin's projections, As's p orbital along the axis of Vzz holds 0.57 electrons, and the two across it 0.54 each on average. These counts move charge from anions to cations, so they compare only between sites with like neighbours, and to about 0.03 electron. In our tests an imbalance of under 0.2 electron followed the gradient poorly."]}, "run_times": {"this_property": ["r²SCAN single point with electric field gradients (34 atoms, 98 k-points): 18 s on 16 vCPUs (AMD EPYC).", "r²SCAN single point (34 atoms, 98 k-points): 20 s on 16 vCPUs (AMD EPYC).", "Together these used 10 vCPU-minutes."]}}